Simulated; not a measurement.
{"formula": "La4Pt6O19", "space_group": "I23", "property": "band gap", "method": {"name": "HSE06, without phonons or spin–orbit coupling", "program": "dft", "known_error": "In our tests HSE06 and r²SCAN disagreed on which magnets are half-metals, as on Co₂MnSi and Co₂FeSi, and we have no test of one spin's gap against measurement."}, "notes": ["HSE06 exaggerates a metal's splitting of the spins, and can make a half-metal of one that really has no such gap, or no moments.", "The calculation keeps the crystal's symmetry, so it could miss a gap that needs orbitals or charges to order, or atoms to pair.", "Spin–orbit coupling, which is left out, can open a gap in a partly filled 4d or 5d shell.", "The remaining notes are on the crystal's structure and ground state.", "Without a U, r²SCAN can turn an insulating oxide or halide with moments into a metal.", "r²SCAN can give a metal moments that are too large, or that the real one lacks, and can choose the wrong order."], "structure": {"cell": {"a": 9.064}, "sites": [["La", "8c", 0.1595, 0.1595, 0.1595], ["Pt", "12e", 0.1592, 0.5, 0], ["O", "2a", 0, 0, 0], ["O", "12d", 0.342, 0, 0], ["O", "24f", 0.0327, 0.2858, 0.6743]], "relaxed_in": "r²SCAN", "starting_structure": "a calculated one from the Alexandria database"}, "values": {"band_gap_eV": 0.0, "gap_of_one_spin_eV": 3.71, "sizes_of_the_largest_moments_within_atomic_spheres_μB": {"Pt": 0.14}}, "ground_state": {"method": "r²SCAN", "program": "dft", "energy_above_hull_meV_per_atom": 0, "band_gap_eV": 0.0, "band_gap_with_spin_orbit_eV": 0.0, "magnetic_order": "ferromagnetic", "kind_of_order_is_decided_in_this_method": false}, "notes_on_the_results": {"notes": ["It is a half-metal in HSE06: the majority spin has a gap of 3.71 eV, with the Fermi level about 0.7 eV above the gap's lower edge.", "In r²SCAN it is a half-metal too.", "The remaining notes are on the crystal's structure and ground state.", "The ground state's Fermi level lies about 0.2 eV below a gap of about 2.0 eV, with 2 holes between them for every 29 atoms."]}, "run_times": {"this_property": ["HSE06 single point with band energies (29 atoms, 4×4×4 k-mesh, bands at 1 k-point, spin-polarised): 1.8 min on 32 vCPUs (Intel Xeon).", "PBEsol+U single point (29 atoms, 2×2×2 k-mesh, spin-polarised): 15 s on 4 vCPUs (Intel Xeon).", "HSE06 single point (29 atoms, 4×4×4 k-mesh, spin-polarised): 3.1 min on 16 vCPUs (Intel Xeon).", "Together these used 1.8 vCPU-hours."]}}